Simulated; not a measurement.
{"property": "core-level binding energies and their shifts (XPS)", "surface": "bare zinc-blende ZnS(110)", "species": "Hacac (acetylacetone (enol)), adsorbed whole. 1 of its O is bonded to 1 Zn of the surface.", "structure_from": "r²SCAN+rVV10 in our DFT code relaxed it, after a search with a learned potential. It's the lowest structure found in which the adsorbate stays whole, and its reactions, which may lead lower, weren't searched for. In that functional it lies at -1.10 eV from the clean slab and the free adsorbate.", "series": ["Core levels after adsorption of Hacac on the bare (110) faces of zinc-blende semiconductors, changing the compound"], "slab": "The slab was cut from the bulk crystal, with 5 atomic layers and a bare, relaxed back. The lowest 2 are held. Here its cell has 30 Zn, 30 S, 5 C, 2 O and 8 H in all, on 1.22 nm², which makes 0.82 of the added species per nm².", "definition": "A binding energy is the energy that takes one electron out of that atom's core shell, with the other electrons relaxed and the nuclei held, as in the main line of an X-ray photoelectron spectrum (XPS). It counts from the clean face's vacuum level, with the substrate's own lines held where they are on the clean face, as spectra are aligned in practice. A measured spectrum counts from the sample's Fermi level, and so lies several eV lower, so it's the distances between the lines here, the substrate's included, that compare with one. A shift is this line less the other, so that a positive one is a higher binding energy. Its initial-state part is the change in the depth of the shell's Kohn–Sham level without a hole, and its final-state part is the rest, which is negative where the hole is better screened. Satellites, multiplets and vibrations are left out.", "method": "Plane-wave PAW DFT in VASP 6.6.1, in r²SCAN, HSE06 and PBEsol, all on that one structure, with a cutoff of 450 eV, real-space projectors, Gaussian smearing of 0.05 eV, a shifted 2×2 mesh, and the Coulomb kernel cut off across the vacuum. The PAW files are Zn, S_GW, C, O and H. Each energy is the difference of two self-consistent total energies, with and without the hole (ΔSCF). The hole is spherical and has no spin, and the rest of the core is frozen. The runs have no spin. The electron leaves the slab. Our own classical correction turns the thin slab, with a hole in every cell, into a thick solid with one hole. It treats the hole as a charge in a layered dielectric (after Komsa and Pasquarello, Phys. Rev. Lett. 110, 095505, 2013), whose permittivity is the slab's own answer to a field in r²SCAN. With a hole the bands' fillings are held, with few or no empty bands, so VASP's warnings of too few bands and of their order are expected. The energy is minimised until a step gains under 3 meV, or for at most 16 steps (twice, if those still gain over 30), in PBEsol from the ground state's orbitals, and then in each other functional from the last one's. That aims at the state which grows out of the ground state, though where the hole pulls an empty level down, electrons can drift into it. HSE06 took one point of that mesh, plus r²SCAN's change from there to the whole mesh. Charges are Bader's, from critic2, and count the hole's own. They're only a rough guide to a shift, since a hole makes its atom's basin swell, and the border between two atoms of one element moves easily. So a species' gain of Bader electrons overstates what the hole draws from the slab, most of all where its atom is bonded to the surface. A bond here is a distance within about 0.4 Å of the sum of two covalent radii.", "scale": "The calculation gives only differences, so each functional is made to match one measured line of each element, which no shift depends on: O 1s at 539.9 eV in H2O gas (as given by Ozaki et al., 2016); C 1s at 290.84 eV in CH4 gas (as given by Wang and Chong, 2025); Zn 2p3/2 at 1021.8 eV from the Fermi level in zinc (as given by the X-Ray Data Booklet), with HSE06 made to match r²SCAN on ZnMe2 gas instead; S 2p3/2 at 170.2 eV in H2S gas (as given by Jolly, 1980). ", "known_errors": "Our lab check was on bare and ended faces of Si, Ge, diamond and SiC, small organic molecules on Si and Ge, and bare III–V faces. r²SCAN missed 31 measured shifts between two lines of one element in one sample by 0.12 eV on average, or 25% of their mean size (HSE06 by 0.12 eV and PBEsol by 0.14 eV), and by 0.6 at most, and had the right sign in 24 of the 25 of 0.2 eV or more. It missed 6 distances between lines of unlike elements by 0.17 eV on average, or 0.06% (HSE06 by 0.16 eV and PBEsol by 0.24 eV), and by 0.3 at most. In a change of those from one species or surface to another it missed by 0.23 eV, or 25% of the changes' mean size. That met our own marks. It had no case like this one, with such a species on this sort of substrate, so these values' errors may be larger. The scale of Zn is set in a metallic crystal, and carries over to other materials less well. On such scales r²SCAN's binding energies of gases were off from measurements by -0.1 to +0.1 eV for Sn, -1.2 to -0.3 eV for Ti, -1.1 to -0.3 eV for Cr, +0.3 to +0.4 eV for Fe and +0.2 to +0.9 eV for Co (at most 0.3%), and no other element was tested. A distance between such a line and another element's has that error too, and shifts between like compounds should be surer. On the molecules by which we chose the PAW files, r²SCAN's shifts differed on average from those of all-electron PySCF, whose whole core relaxes, by 0.03 eV for O (2%; 8 molecules; 0.05 eV in the final-state part alone), 0.05 eV for C (1%; 10 molecules; 0.03 eV in the final-state part alone), 0.14 eV for Zn (6%; 3 molecules; 0.29 eV in the final-state part alone) and 0.29 eV for S (6%; 6 molecules; 0.05 eV in the final-state part alone). In tests on a few insulators and semiconductors, a line moved by 0.03 eV on average and 0.16 at most with the holes twice as far apart, at the same coverage (21 holes, in PBEsol); by 0.03 eV on average and 0.10 at most with a thicker slab (9 holes, in PBEsol); by 0.01 eV on average and 0.08 at most with a finer k-mesh (15 holes, in PBEsol); by 0.03 eV on average and 0.13 at most with a cutoff of 600 eV and exact projectors (9 holes, in r²SCAN). Between our thin slabs of one compound, the distance of the substrate's own lines from each other varies by up to about 0.4 eV (0.7 in SrTiO₃). No shift of a surface species from a free molecule was checked against measurements, and such a one also has the error of the face's vacuum level. The lines are for this coverage, and include the field of the species in the other cells. In three PBEsol tests outside metals, a quarter of the coverage moved a line by 0.14 to 0.37 eV, or 14 to 27% of the species' change to the vacuum level. A line also depends on its structure: bonds 0.02 Å shorter moved one molecule's Hf 4f by 0.22 eV.", "substrate": {"about": "Its own lines are of a hole on one atom near the clean slab's middle, which is only 4 Å under its outermost atoms, moved by their initial-state shifts to the mean of that element's atoms there.", "binding_energy_eV": {"Zn 2p3/2": {"r²SCAN": 1027.33, "HSE06": 1027.37, "PBEsol": 1027.2}, "S 2p3/2": {"r²SCAN": 167.08, "HSE06": 167.06, "PBEsol": 167.17}}, "electronic_permittivity_in_the_slab's_middle_in_r²SCAN": 5.5, "change_of_the_vacuum_level_from_the_clean_face's_in_r²SCAN_eV": -1.42}, "lines": [{"line": "O 1s", "atom": "O1", "which_is": "O in Hacac, bonded to C, and to Zn of the surface", "atoms_like_it_with_itself": 1, "bond_lengths_ang": {"C": [1.27], "surface Zn": [2.13]}, "hydrogen_bonds": ["accepted from O, 1.59 Å from the H"], "height_over_the_clean_face's_outermost_heavy_atom_ang": 1.3, "doubt": "Its energy was slow to settle, probably as electrons drifted into a level that the hole pulls down. So every functional's value may include some or all of that transfer, and a measured line may be split, or lie higher. ", "binding_energy_eV": {"r²SCAN": 537.72, "HSE06": 537.71, "PBEsol": 537.74}, "shifts": [{"from": "free Hacac's O bonded to C", "eV": {"r²SCAN": 0.51, "HSE06": 0.52, "PBEsol": 0.41}, "initial-state_part_in_r²SCAN_eV": 2.03, "final-state_part_in_r²SCAN_eV": -1.52}], "in_r²SCAN": {"bader_charge_without_and_with_the_hole_e": [-1.22, -0.74], "species'_gain_of_bader_electrons_with_the_hole": 0.17, "correction_for_the_hole's_images_already_included_eV": 2.75}}, {"line": "C 1s", "atom": "C2", "which_is": "C in Hacac, bonded to O and 2 C", "atoms_like_it_with_itself": 2, "bond_lengths_ang": {"O": [1.27], "C": [1.42, 1.49]}, "height_over_the_clean_face's_outermost_heavy_atom_ang": 2.5, "rerun": "So r²SCAN and HSE06 were run again from r²SCAN's own ground state, which stops sooner, with less of that transfer, and those are the values here. Where a transfer is real, the first value may be the better one. PBEsol's correction for the images takes the new dipole too. At first r²SCAN gave 292.64 eV.", "doubt": "Its energy was slow to settle, probably as electrons drifted into a level that the hole pulls down. So every functional's value may include some or all of that transfer, and a measured line may be split, or lie higher. ", "binding_energy_eV": {"r²SCAN": 292.94, "HSE06": 293.21, "PBEsol": 292.76}, "shifts": [{"from": "free Hacac's C bonded to O and 2 C (the mean of 2 such atoms, at 292.87 eV in r²SCAN)", "eV": {"r²SCAN": 0.08, "HSE06": 0.17, "PBEsol": -0.1}, "initial-state_part_in_r²SCAN_eV": 1.78, "final-state_part_in_r²SCAN_eV": -1.7}], "in_r²SCAN": {"bader_charge_without_and_with_the_hole_e": [0.84, -0.34], "species'_gain_of_bader_electrons_with_the_hole": 0.42, "range_of_the_like_atoms'_initial-state_shifts_from_this_one_eV": [0.0, 0.08], "correction_for_the_hole's_images_already_included_eV": 2.73}}, {"line": "O 1s", "atom": "O3", "which_is": "O in Hacac, bonded to H and C", "atoms_like_it_with_itself": 1, "bond_lengths_ang": {"H": [1.02], "C": [1.32]}, "hydrogen_bonds": ["donated to O, 1.59 Å from the H"], "height_over_the_clean_face's_outermost_heavy_atom_ang": 1.3, "binding_energy_eV": {"r²SCAN": 539.25, "HSE06": 539.24, "PBEsol": 539.15}, "shifts": [{"from": "free Hacac's O bonded to H and C", "eV": {"r²SCAN": 0.56, "HSE06": 0.58, "PBEsol": 0.43}, "initial-state_part_in_r²SCAN_eV": 2.1, "final-state_part_in_r²SCAN_eV": -1.54}], "in_r²SCAN": {"bader_charge_without_and_with_the_hole_e": [-1.25, -0.8], "species'_gain_of_bader_electrons_with_the_hole": 0.16, "correction_for_the_hole's_images_already_included_eV": 2.73}}, {"line": "C 1s", "atom": "C4", "which_is": "C in Hacac, bonded to 3 H and C", "atoms_like_it_with_itself": 2, "bond_lengths_ang": {"H": [1.09, 1.09, 1.1], "C": [1.49]}, "height_over_the_clean_face's_outermost_heavy_atom_ang": 3.2, "binding_energy_eV": {"r²SCAN": 291.15, "HSE06": 291.22, "PBEsol": 291.05}, "shifts": [{"from": "free Hacac's C bonded to 3 H and C (the one at 290.88 eV in r²SCAN, 1.50 Å from its heavy neighbour)", "eV": {"r²SCAN": 0.27, "HSE06": 0.28, "PBEsol": 0.17}, "initial-state_part_in_r²SCAN_eV": 1.41, "final-state_part_in_r²SCAN_eV": -1.14}], "in_r²SCAN": {"bader_charge_without_and_with_the_hole_e": [-0.07, -1.14], "species'_gain_of_bader_electrons_with_the_hole": 0.11, "range_of_the_like_atoms'_initial-state_shifts_from_this_one_eV": [0.0, 0.21], "correction_for_the_hole's_images_already_included_eV": 2.97}}, {"line": "C 1s", "atom": "C5", "which_is": "C in Hacac, bonded to H and 2 C", "atoms_like_it_with_itself": 1, "bond_lengths_ang": {"H": [1.08], "C": [1.38, 1.42]}, "height_over_the_clean_face's_outermost_heavy_atom_ang": 3.2, "doubt": "Its energy was slow to settle, probably as electrons drifted into a level that the hole pulls down. So every functional's value may include some or all of that transfer, and a measured line may be split, or lie higher. ", "binding_energy_eV": {"r²SCAN": 290.59, "HSE06": 290.66, "PBEsol": 290.56}, "shifts": [{"from": "free Hacac's C bonded to H and 2 C", "eV": {"r²SCAN": 0.45, "HSE06": 0.5, "PBEsol": 0.32}, "initial-state_part_in_r²SCAN_eV": 1.74, "final-state_part_in_r²SCAN_eV": -1.29}], "in_r²SCAN": {"bader_charge_without_and_with_the_hole_e": [-0.05, -1.28], "species'_gain_of_bader_electrons_with_the_hole": 0.19, "correction_for_the_hole's_images_already_included_eV": 2.89}}, {"line": "Zn 2p3/2", "atom": "Zn6", "which_is": "surface Zn bonded to 3 S, and to O of the species", "atoms_like_it_with_itself": 1, "bond_lengths_ang": {"S": [2.29, 2.29, 2.31], "species O": [2.13]}, "height_over_the_clean_face's_outermost_heavy_atom_ang": -0.3, "binding_energy_eV": {"r²SCAN": 1027.26, "HSE06": 1027.3, "PBEsol": 1027.15}, "shifts": [{"from": "the substrate's own line", "eV": {"r²SCAN": -0.07, "HSE06": -0.06, "PBEsol": -0.05}, "initial-state_part_in_r²SCAN_eV": -0.36, "final-state_part_in_r²SCAN_eV": 0.29}], "in_r²SCAN": {"bader_charge_without_and_with_the_hole_e": [1.0, 1.5], "correction_for_the_hole's_images_already_included_eV": 2.42}}], "agreement_of_the_functionals": {"shifts_whose_sign_they_agree_on": 4, "shifts_whose_sign_they_disagree_on": 0, "other_shifts_within_0.1_eV_of_zero_in_one_or_more": 2, "their_mean_span": "0.14 eV, or 43% of the shifts' mean size"}, "clean_face's_top_atoms'_binding_energies_in_r²SCAN_eV": ["Zn bonded to 3 S, 0.5 Å deep: 1027.67", "Zn bonded to 4 S, 2.0 Å deep: 1027.29"], "structure": {"about": "In Å, with z along the outward normal. The atoms with lines are numbered, and the rest of the species and the slab's nearest atoms follow.", "cell_ang": [[11.391, 0.0, 0.0], [0.0, 10.739, 0.0], [0.0, 0.0, 23.0]], "atoms": ["O1 0.00 0.00 0.00", "C2 0.03 -0.31 1.23", "O3 2.51 0.14 0.01", "C4 -1.26 -0.66 1.90", "C5 1.26 -0.35 1.94", "Zn6 -0.58 -1.29 -1.59", "C 2.46 -0.19 1.29", "C 3.79 -0.38 1.91", "H -1.15 -0.77 2.98", "H -1.62 -1.59 1.47", "H -2.00 0.11 1.67", "H 1.26 -0.61 2.99", "H 4.40 0.51 1.73", "H 3.72 -0.58 2.97", "H 4.30 -1.21 1.41", "H 1.54 0.27 -0.27", "S -2.51 -2.48 -1.24", "S 1.27 -2.60 -1.31", "S -0.62 0.26 -3.30", "Zn 3.14 -1.39 -1.72", "S 1.27 2.89 -1.29", "S 5.07 -2.49 -1.24", "Zn 1.26 1.63 -3.25", "S 3.16 0.26 -3.30", "Zn -2.51 -3.71 -3.20", "Zn 1.27 -3.76 -3.27"]}, "run_times": ["the ground state of a slab in VASP, in PBEsol and then r²SCAN, with its answer to a field (75 atoms): 634 s on 16 vCPUs (Intel Xeon).", "the ground state of a slab in VASP, in PBEsol and then r²SCAN and then HSE06 (75 atoms): 1,087 s on 16 vCPUs (AMD EPYC).", "a core hole of a slab in VASP, in PBEsol and then r²SCAN, 6 runs (75 atoms): 387 to 529 s each on 16 vCPUs (AMD EPYC, Intel Xeon).", "a core hole of a slab in VASP, in PBEsol and then r²SCAN and then HSE06, 6 runs (75 atoms): 765 to 1,054 s each on 16 vCPUs (AMD EPYC, Intel Xeon).", "a core hole of a slab in VASP, in r²SCAN (75 atoms): 535 s on 16 vCPUs (AMD EPYC).", "a core hole of a slab in VASP, in r²SCAN and then HSE06 (75 atoms): 2,180 s on 16 vCPUs (Intel Xeon)."]}